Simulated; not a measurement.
{"property": "capture of carriers at a defect's level", "host": "germanium", "formula": "Ge", "space_group": "Fd-3m", "defect": "N on a site of Ge next to a vacancy of Ge", "symbol": "N_Ge–v_Ge", "level": "(0/-1)", "series": ["Capture at the levels of N_Ge–v_Ge in germanium", "Capture at the (0/-1) level of N_Ge in germanium, alone and with a neighbouring defect", "Capture at the (0/-1) level of v_Ge in germanium, alone and with a neighbouring defect"], "method": "Every value is calculated by DFT, and not measured, in our plane-wave PAW DFT code. Each is under its method's name: the screened hybrid HSE06; DD-r²SCAN, which is r²SCAN with a share of 1/ε∞ = 0.065 of unscreened exact exchange; the middle-range hybrid HISS; or plain r²SCAN, whose gap is too narrow. The cell has 216 sites, on the measured lattice (at 298 K, doi:10.1107/S0021889875010965), with a shifted 2×2×2 k-mesh and smooth cutoffs centred on 480 eV (HSE06 and HISS) and 510 eV (DD-r²SCAN and r²SCAN). The defect's runs and the band edges take large frozen cores for Ge. Each charge's start came from a search of many sites, shapes and spins in r²SCAN and HSE06, on an earlier build. HSE06 relaxed those starts. To find two states that a downhill path joins, one charge's structure is then given the other charge and relaxed. Each method relaxed both states at those spins, and followed each along the line through the minima, with closed shells kept unpolarised. Lower electronic states were searched for at both minima's structures, and not at the other points. The points take a looser SCF tolerance than the default, which moved a test's energy by under 0.2 meV. Where the carrier leaves its orbital on the defect, the difference of the two curves is extended as a straight line. Levels have Kumagai and Oba's correction (Phys. Rev. B 89, 195205), and count from that method's own band edges. Cross-sections follow Alkauskas, Yan and Van de Walle (Phys. Rev. B 90, 075202), on each method's anharmonic curves. All take HSE06's electron–phonon coupling with the bands within 26 meV of the edge, uncorrected for the cell's charge, and a point charge's Sommerfeld factor at HSE06's harmonic mean mass. That analysis is by our own code. There is no spin–orbit coupling, dispersion term, vibrational entropy or narrowing of the gap by vibrations.", "lab_check": {"result": "This kind missed most of the marks that were set before it was compared with measurements. Only its levels passed. The figures are HSE06's, mostly for Si, Ge and GaN, and no gate oxide or silicon nitride was checked.", "levels": "Passed in HSE06 and DD-r²SCAN, and missed in the other two. 55 of 57 were found, and missed by 0.13 eV on average (10% of the gap), and by up to 0.67. DD-r²SCAN's missed by 0.13, HISS's by 0.18 and r²SCAN's by 0.28. Differences within a host missed by 0.14 eV, which is 90% of their mean size, though those over 0.2 eV had the right sign in 93% of pairs. The only three in oxides (Ga₂O₃ and ZnO) were all about 0.4 eV too shallow (34 to 71% of their depth). HSE06's gaps of GaN and AlN are 8% too narrow, and the other hybrids' 5 to 16% too wide. Oxides' gaps may be further off.", "relaxation_energies": "Missed. 20 were too large by 0.17 eV on average (53% of the measured mean), as an offset and not a factor, and the other hybrids' were larger still. In GaN about 0.07 eV of that comes from how the measured ones are defined. Changes within a host were good to 28%, and those over 0.1 eV had the right sign in 96% of pairs. Ten phonon energies were 37% too low, largely as they leave out the ions beyond the cell.", "light": "Missed. All 16 energies were too low, by 0.45 eV on average (17%; DD-r²SCAN's missed by 12% and HISS's by 11%) and by up to 1.3 in ZnO, though changes over 0.2 eV within a host all had the right sign. Ten widths in GaN were within 11% on average, but their order was unreliable.", "cross_sections": "Missed badly. 30 of 44 got a value. The 16 that release under three times their relaxation energy were off by a median factor of 10, and by up to 10⁵. The other 14 were off by a median factor of about 6,000, and by up to 10¹⁰ or more, nearly all too low, as were all 7 at attractive centres.", "barriers": "Missed. The cross-sections' own had a value for only 11, which missed by 0.02 eV on average, or as much as their size. Of the 16 classical barriers on the curves, 8 were under 0.1 eV, and the rest were 0.12 to 2.3 eV. So a high barrier or a small cross-section here doesn't show that the real capture is slow."}, "known_error": "A random sample, of 69 levels of 25 defects, was repeated in HSE06 in a cell about twice as large, at one k-point. In gaps over 2 eV the levels moved by 0.3% of the gap on average, the relaxation energies by 1.5% of their mean and the barriers by 5% of theirs. In narrower gaps those were 1.3%, 7% and 27%, the last mostly in a few cases. Cross-sections typically moved under twofold, but at worst by over 10⁵ (in Ge). By the later, fuller set of those repeats, about one in nine distances between the minima, and one in seven Huang–Rhys factors, moved by 10% or more. Searching 26 crossings in all coordinates changed their barriers by about 20% of their mean, and lowered 5 by over 0.1 eV. In a small cell, VASP's HSE06 repeated 172 sums of the two relaxation energies to 0.3% of their mean in the wider gaps, and to 0.5% in the narrower. In one more it ended in another electronic state, and was 55% higher. A barrier that rests on an extended curve is rough. Searching 61 defects again, with three times the random moves, found a lower state at 7 of their 183 stable charges (4%).", "definitions": "Q is the mass-weighted distance along the straight line from the higher charge's minimum (x = 0) to the lower's (x = 1). A charge's relaxation energy is its energy at the other's structure above its own minimum. Its phonon energy is from the cell's curvature along Q about that minimum, and its Huang–Rhys factor counts the phonons in its relaxation. A barrier on the curves is the least classical energy at which the two states meet, with the carrier at its band's edge. Tunnelling or a crossing off the line can make a real activation energy far lower, and a repulsive centre's field adds to it. Marcus's is (released − λ)²/4λ, for the mean relaxation energy λ, where the two are within twofold. A capture is inverted if it releases more than the final charge's relaxation energy. Light's energies are vertical ones, between the level and that band's edge. They're given where they lie in the gap and both charges keep the carrier on the defect, and don't show that it glows. A width is at half height, for a Gaussian. It takes one vibration along the line for all those in the cell, and so is narrower than they would give wherever soft and stiff ones both take part. A cross-section is for direct capture by many phonons alone, into one final structure, and is the coefficient over √(3kT/m), with the density-of-states mass. It leaves out capture through excited or hydrogen-like states, other vibrations, Auger capture and light, so a real one can be far larger. The carrier is taken to be in its band, though many oxides trap holes by themselves. A host's atom between the sites, with an empty site beside it, has sometimes just swung aside by about 1 Å, with its bonds whole. A small v is a vacancy.", "notes_with_values_in_HSE06_unless_they_name_another_method": ["Some of these results are doubtful; see the notes after them."], "band_gap_eV": {"HSE06": 0.79, "DD-r²SCAN": 0.7, "HISS": 1.06, "r²SCAN": 0.45}, "level_above_valence_band_eV": {"HSE06": 0.16, "DD-r²SCAN": 0.16, "HISS": 0.39}, "distance_between_the_minima_u½Å": {"HSE06": 3.08, "DD-r²SCAN": 2.85, "HISS": 3.61}, "longest_move_of_an_atom_Å": {"HSE06": 0.24, "DD-r²SCAN": 0.22, "HISS": 0.32}, "states": [{"charge": 0, "net_spin_μB": 1, "structure_in_HSE06": "One N lies 0.52 Å from a 4-fold site of Ge, with 3 Ge at 1.94 Å. A 4-fold site of Ge is empty, 2.97 Å from the N.", "relaxation_energy_eV": {"HSE06": 0.11, "DD-r²SCAN": 0.08, "HISS": 0.21}, "phonon_energy_meV": {"HSE06": 11, "DD-r²SCAN": 11, "HISS": 12}, "Huang_Rhys_factor": {"HSE06": 9.6, "DD-r²SCAN": 7.7, "HISS": 18.0}}, {"charge": -1, "net_spin_μB": 0, "structure_in_HSE06": "One N lies 0.52 Å from a 4-fold site of Ge, with 3 Ge at 1.94 Å. A 4-fold site of Ge is empty, 2.97 Å from the N.", "relaxation_energy_eV": {"HSE06": 0.16, "DD-r²SCAN": 0.12, "HISS": 0.26}, "phonon_energy_meV": {"HSE06": 13, "DD-r²SCAN": 12, "HISS": 14}, "Huang_Rhys_factor": {"HSE06": 13.0, "DD-r²SCAN": 9.6, "HISS": 18.0}}], "electron_capture": {"reaction": "N_Ge–v_Ge(0) + e⁻ → N_Ge–v_Ge(-1)", "centre": "neutral", "energy_released_eV": {"HSE06": 0.63, "DD-r²SCAN": 0.55, "HISS": 0.67}, "barrier_on_the_curves_eV": {"HSE06": "not found, as the level stops moving", "DD-r²SCAN": "not found, as the level stops moving", "HISS": "not found, as too few points count"}, "Marcus's_barrier_eV": {"HSE06": 0.46, "DD-r²SCAN": 0.51, "HISS": 0.2}, "emitted_light_eV": {"HSE06": 0.47, "DD-r²SCAN": 0.43, "HISS": 0.41}, "its_width_at_0_K_eV": {"HSE06": 0.09, "DD-r²SCAN": 0.07, "HISS": 0.11}, "absorbed_light_that_frees_the_carrier_eV": {"HSE06": 0.74, "DD-r²SCAN": 0.63, "HISS": 0.88}, "no_cross_section": "The curves give none."}, "hole_capture": {"reaction": "N_Ge–v_Ge(-1) + h⁺ → N_Ge–v_Ge(0)", "centre": "attractive", "energy_released_eV": {"HSE06": 0.16, "DD-r²SCAN": 0.16, "HISS": 0.39}, "barrier_rests_on_an_extended_curve_in": "HSE06, DD-r²SCAN and HISS", "barrier_on_the_curves_eV": {"HSE06": 0.02, "DD-r²SCAN": 0.05, "HISS": 0.06}, "Marcus's_barrier_eV": {"HSE06": 0.0, "DD-r²SCAN": 0.01, "HISS": 0.03}, "emitted_light_eV": {"HSE06": 0.06, "DD-r²SCAN": 0.07, "HISS": 0.18}, "its_width_at_0_K_eV": {"DD-r²SCAN": 0.05, "HISS": 0.1}, "absorbed_light_that_frees_the_carrier_eV": {"HSE06": 0.32, "DD-r²SCAN": 0.27, "HISS": 0.65}, "doubts_on_the_cross_section": "A value over 1.1e-13 cm² passes what s-wave scattering allows at 300 K, so it only shows that the capture is very fast.", "direct_multiphonon_cross_section_at_300_K_cm²": {"HSE06": 4.5e-13, "DD-r²SCAN": 2.3e-13, "HISS": 8.3e-14}, "its_range_among_the_hybrids_in_decades": 0.7, "in_HSE06": {"coupling_eV_per_u½Å": 0.029, "coupling_taken_at": "N_Ge–v_Ge(0)", "Sommerfeld_factor_at_300_K": 3.2, "coefficient_at_300_K_cm³_per_s": 8.5e-06, "cross_section_cm²": {"150 K": 6.2e-13, "450 K": 3.3e-13}, "its_activation_energy_near_300_K_eV": -0.02}}, "agreement_between_methods": {"the_level_lies": {"in the gap's lower half": "HSE06, DD-r²SCAN and HISS"}, "the_electron's_capture_is": {"inverted": "HSE06, DD-r²SCAN and HISS"}, "the_hole's_capture_is": {"inverted": "HSE06, DD-r²SCAN and HISS"}, "range_of_λ_among_the_hybrids_as_percent_of_its_mean": 87}, "atoms_in_HSE06": {"orbital_that_takes_the_carrier": "By Löwdin's projections at x = 0.5 and one k-point, which can make like atoms differ, it has 26% on Ge6 (mostly p) and 9% on Ge5 (mostly p), and 24% on the half of the atoms that is furthest from the defect.", "bonds_and_near_distances_that_change_most_Å_from_0_to_-1": ["Ge6–N1 4.351 → 4.155", "Ge4–Ge6 3.525 → 3.347", "Ge5–Ge6 3.527 → 3.354", "Ge6–Ge11 2.450 → 2.485", "Ge4–Ge7 2.563 → 2.587", "Ge5–Ge8 2.563 → 2.587", "Ge6–Ge9 2.467 → 2.489", "Ge10–Ge6 2.467 → 2.488", "Ge10–Ge12 2.472 → 2.456"], "shortest_distances_between_a_vacancy's_neighbours_Å": ["Ge–Ge 3.08 → 2.95 (4.00 in the perfect crystal)", "Ge–Ge 3.53 → 3.35 (4.00 in the perfect crystal)", "Ge–Ge 3.53 → 3.35 (4.00 in the perfect crystal)", "Ge–N 4.25 → 4.23 (4.00 in the perfect crystal)", "Ge–N 4.25 → 4.24 (4.00 in the perfect crystal)", "Ge–N 4.35 → 4.15 (4.00 in the perfect crystal)"], "columns": "atom | place at x = 0, in Å from the defect's middle | move to x = 1, in Å | moments at x = 0 and 1, in μB", "nearest_atoms": ["N1 | -0.86 0.86 0.86 | 0.00 0.00 0.00 | 0.00 0.00", "Ge1 | 0.51 1.84 1.82 | 0.01 0.00 -0.01 | 0.00 0.00", "Ge2 | -1.82 1.84 -0.51 | 0.01 0.00 -0.01 | 0.00 0.00", "Ge3 | -1.83 -0.52 1.83 | 0.01 -0.01 -0.01 | 0.00 0.00", "Ge4 | -0.18 -2.21 -2.00 | 0.03 -0.03 0.07 | 0.05 0.00", "Ge5 | 2.00 -2.21 0.18 | -0.07 -0.04 -0.02 | 0.05 0.00", "Ge6 | 2.20 0.38 -2.20 | -0.15 -0.11 0.15 | 0.34 0.00", "Ge7 | -1.77 -0.88 -3.50 | 0.04 -0.01 0.03 | 0.00 0.00", "Ge8 | 3.50 -0.88 1.77 | -0.03 -0.01 -0.04 | 0.00 0.00", "Ge9 | 3.62 1.92 -0.89 | -0.03 -0.02 -0.08 | 0.05 0.00", "Ge10 | 0.89 1.92 -3.62 | 0.08 -0.01 0.02 | 0.05 0.00", "Ge11 | 3.69 -0.87 -3.69 | -0.05 0.09 0.05 | 0.04 0.00", "Ge12 | 2.27 3.37 -5.07 | 0.00 0.01 0.00 | 0.04 0.00"]}, "curves_in_HSE06": {"columns": "x | Q in u½Å | the cell's energy in eV above its own minimum, of N_Ge–v_Ge(0) | of N_Ge–v_Ge(-1). Brackets mark a point that the curve leaves out, as one charge's electrons are changing their state there or before it, and a dash one that wasn't obtained.", "points": ["-4.60 | -14.17 | (2.573) | –", "-3.35 | -10.32 | (1.186) | –", "-2.10 | -6.46 | (0.423) | (0.846)", "-1.05 | -3.23 | 0.152 | (0.472)", "0.00 | 0.00 | 0.000 | 0.162", "0.25 | 0.77 | 0.008 | 0.097", "0.50 | 1.54 | 0.031 | 0.045", "0.75 | 2.31 | 0.066 | 0.011", "1.00 | 3.08 | 0.105 | 0.000", "1.87 | 5.78 | (0.337) | 0.151", "2.74 | 8.44 | – | 0.599", "3.66 | 11.30 | – | 1.376", "4.73 | 14.59 | – | 2.548"]}, "host_crystal": {"primitive_cell_Å": ["0.0000 2.8289 -2.8289", "-2.8285 -2.8288 0.0000", "0.0000 2.8289 2.8289"], "supercell_matrix": [[3, 6, 3], [3, 0, 3], [3, 0, -3]], "nearest_image_Å": 17, "means_over_directions_in_HSE06": {"optical_permittivity": 15.36, "static_permittivity": 15.4}, "masses_of_one_band_and_valley_in_HSE06": {"electron": {"density_of_states": 0.21, "harmonic_mean": 0.12}, "hole": {"density_of_states": 0.39, "harmonic_mean": 0.077}}}, "notes_on_the_results": {"notes_with_values_in_HSE06_unless_they_name_another_method": ["In the search for starts N_Ge–v_Ge(-1) had another spin within 0.1 eV, so its spin is undecided.", "At the other charge's structure N_Ge–v_Ge(-1) has a lower electronic state than the one whose values are given: by 0.06 eV in DD-r²SCAN (net spin 2 μB) and 0.15 eV in HISS (net spin 0 μB).", "In HSE06 and DD-r²SCAN the level stops moving along the line before it reaches the conduction band. An excited state, which an extended curve may follow, or other motions could still take it there, so this doesn't show that electrons are captured slowly.", "In HSE06 and DD-r²SCAN part of the carrier's orbital lies far from the defect's middle, so its values may depend on the cell's size.", "In r²SCAN a carrier spread over the cell on relaxing, so there are no values."]}, "run_times": ["HSE06 relaxation and search for lower electronic states in our DFT code, 3 runs (215 atoms): 46 to 64 s each on one H200.", "HSE06 in our DFT code: both charges' relaxations, the points of both curves, and the searches for lower electronic states (215 atoms): 547 s on one H200.", "HSE06 relaxation of the perfect supercell, and band edges in the primitive cell, in our DFT code (216 atoms): 23 s on one H200.", "HSE06 electron–phonon couplings with the band edges in our DFT code (215 atoms): 293 s on one H200.", "DD-r²SCAN in our DFT code: both charges' relaxations, the points of both curves, and the searches for lower electronic states (215 atoms): 734 s on one H200.", "DD-r²SCAN relaxation of the perfect supercell, and band edges in the primitive cell, in our DFT code (216 atoms): 24 s on one H200.", "HISS in our DFT code: both charges' relaxations, the points of both curves, and the searches for lower electronic states (215 atoms): 645 s on one H200.", "HISS relaxation of the perfect supercell, and band edges in the primitive cell, in our DFT code (216 atoms): 38 s on one H200.", "r²SCAN in our DFT code: both charges' relaxations, the points of both curves, and the searches for lower electronic states (215 atoms): 9,291 s on 32 vCPUs (Intel Xeon).", "r²SCAN relaxation of the perfect supercell, and band edges in the primitive cell, in our DFT code (216 atoms): 76 s on 32 vCPUs (AMD EPYC)."]}